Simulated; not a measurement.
{"formula": "TiSi2", "space_group": "P6_222", "property": "lattice thermal conductivity", "of": {"temperature_K": 300}, "method": {"name": "the phonons' Boltzmann equation with three-phonon, four-phonon and isotope scattering but none by electrons, and wave-like tunnelling between branches, on forces from r²SCAN", "program": "The DFT code, phono3py 4.13 and FourPhonon 1.3, with our own scripts for the force constants", "known_error": "In our test on six metals, against the lattice's part in published calculations that have the electrons' scattering, three came within 15% and three were about 2 to 4 times too high, and four carbides and nitrides that we checked for their high values were 4 to 9 times too high."}, "notes": ["The conductivity is a mean over directions, for the perfect lattice as it is at 0 K, whether or not that survives to this temperature.", "The force constants were fitted to the forces in 100 randomly displaced supercells, without the long-range forces of Born charges, which need a gap.", "In r²SCAN the crystal has no gap, or one of under 0.1 eV. Heat that electrons carry, which is most of a good metal's, is left out, and so is their scattering of phonons. In our test, InAs, InSb and black phosphorus, whose calculated gaps are under 0.1 eV, came within 13% of their measured conductivities. Cu, TiC and θ-TaN came within 15% of the lattice's part in published calculations that have that scattering, but W was 4 times as high. Al was about 2 to 3.5 times as high as published even without it. TiN, HfN, TaC and NbC, which were checked for their high values, were 4 to 9 times as high as published lattice parts.", "The strongest bonds set the cubic forces' share, which says little of a loosely held atom.", "The carriers' medians are weighted by the heat that each mode carries, and that of the free path needn't be the product of the other two. These medians follow whichever modes still carry the heat, so more scattering can raise them.", "Branches are counted from the lowest at each wavevector.", "The phonons' mesh has 1,089 wavevectors, and a listed mode's share of the heat is that of all its equivalent wavevectors together. The modes nearest Γ also stand for the longer waves that the mesh misses, so their shares, and those of the lowest frequencies, depend on the mesh.", "Tunnelling between branches is in the conductivity, and is left out of the shares of the heat and of the medians.", "The grains' walls are taken to scatter every phonon. The values by axis within one grain have the bulk crystal's tunnelling.", "The heat capacity and the diffusivity too are the vibrations' alone.", "The supercells' electrons are smeared by 0.2 eV, which weakens any anomaly that comes from the Fermi surface.", "Wavevectors q are in the reciprocal axes of the conventional cell."], "values": {"conductivity_W_per_m_K": 22, "conductivity_by_axis_W_per_m_K": {"a": 21, "b": 21, "c": 24}, "isotopically_pure_conductivity_W_per_m_K": 23, "conductivity_in_100_nm_grains_W_per_m_K": 14, "conductivity_by_axis_within_one_100_nm_grain_W_per_m_K": {"a": 13, "b": 13, "c": 15}, "frequency_below_which_heat_is_carried_in_100_nm_grains_cm-1": {"50%": 166, "90%": 291}, "percent_of_heat_by_the_lowest_three_branches_in_100_nm_grains": 56, "lattice_thermal_diffusivity_mm2_per_s": 8.5, "isochoric_heat_capacity_MJ_per_m3_K": 2.56, "heat_carriers": {"median_free_path_nm": 41, "median_speed_km_per_s": 4.2, "median_lifetime_ps": 10, "percent_of_heat_capacity_that_carries_half_the_heat": 2.2}, "frequency_below_which_heat_is_carried_cm-1": {"50%": 140, "90%": 267}, "percent_of_heat_by_frequency_cm-1": {"0 to 50": 10, "50 to 100": 22, "100 to 150": 23, "150 to 200": 19, "200 to 250": 14, "250 to 300": 7, "300 to 350": 4, "over 350": 2}, "percent_of_heat_by_branch": {"1": 24, "2": 19, "3": 23, "4": 8, "5": 4, "6": 2, "7 to 27": 20}, "modes_that_carry_the_most_heat": [{"branch": 3, "at": "q = (1/11, 0, 1/9)", "equivalent_wavevectors": 12, "frequency_cm-1": 78, "speed_km_per_s": 8.0, "lifetime_ps": 29, "percent_of_heat": 4.8}, {"branch": 1, "at": "q = (1/11, 0, 0)", "equivalent_wavevectors": 6, "frequency_cm-1": 36, "speed_km_per_s": 4.8, "lifetime_ps": 100, "percent_of_heat": 3.9}, {"branch": 3, "at": "q = (1/11, 0, 0)", "equivalent_wavevectors": 6, "frequency_cm-1": 66, "speed_km_per_s": 8.7, "lifetime_ps": 20, "percent_of_heat": 2.5}, {"branch": 1, "at": "q = (0, 0, 1/9)", "equivalent_wavevectors": 2, "frequency_cm-1": 27, "speed_km_per_s": 5.0, "lifetime_ps": 220, "percent_of_heat": 2.3}, {"branch": 2, "at": "q = (0, 0, 1/9)", "equivalent_wavevectors": 2, "frequency_cm-1": 28, "speed_km_per_s": 4.6, "lifetime_ps": 260, "percent_of_heat": 2.3}, {"branch": 3, "at": "q = (1/11, 0, 2/9)", "equivalent_wavevectors": 12, "frequency_cm-1": 118, "speed_km_per_s": 8.4, "lifetime_ps": 12, "percent_of_heat": 1.7}, {"branch": 1, "at": "q = (1/11, 0, 1/9)", "equivalent_wavevectors": 12, "frequency_cm-1": 50, "speed_km_per_s": 5.3, "lifetime_ps": 20, "percent_of_heat": 1.5}, {"branch": 2, "at": "q = (1/11, 0, 1/9)", "equivalent_wavevectors": 12, "frequency_cm-1": 58, "speed_km_per_s": 6.1, "lifetime_ps": 15, "percent_of_heat": 1.5}], "heat_capacity_weighted_anharmonic_linewidth_percent_of_frequency": 0.31, "cubic_forces_at_classical_thermal_displacements_percent_of_harmonic": 16, "four_phonon_percent_of_heat_carrying_phonons_scattering": 13, "tunnelling_percent_of_conductivity": 1}, "measured": ["Measured on TiSi2 (Fddd): thermal conductivity 46.4 W/(m K) (293 K).", "Measured on TiSi2 (ε): thermal conductivity 46.4 W/(m K) (293 K).", "Measured on TiSi2 (orthorhombic, Fddd): thermal conductivity 0.46 W/(cm K).", "Measured on TiSi2 (Fddd): thermal conductivity 46 W/(m K) (298 K)."], "structure": {"cell": {"a": 4.708, "c": 6.555}, "sites": [["Ti", "3c", 0.5, 0, 0], ["Si", "6i", 0.1615, 0.323, 0]], "relaxed_in": "r²SCAN", "starting_structure": "a calculated one from the Materials Cloud three-dimensional crystals database, as copied in the data set Massive Atomic Diversity"}, "ground_state": {"method": "r²SCAN", "program": "dft", "energy_above_hull_meV_per_atom": 38, "magnetic_order": "none"}, "notes_on_the_results": {"notes": ["The conductivity would be 22% higher without four-phonon scattering, and unchanged in the relaxation-time approximation.", "Our own correction for the longest sound waves, which phono3py's mesh samples poorly, gives 9% of the conductivity.", "By the fitted force constants, the lowest optical mode at Γ is 147 cm⁻¹, moving the atoms mostly perpendicular to c, with 54% of its kinetic energy on Si and 46% on Ti; and the lowest mode of the waves that double the cell, at A, is 100 cm⁻¹, moving the atoms mostly perpendicular to c, with 60% of its kinetic energy on Si and 40% on Ti.", "A separate calculation of its harmonic spectrum, by frozen waves, found no imaginary mode at its own wavevectors.", "The remaining notes are on the crystal's structure and ground state.", "The crystal lies 38 meV per atom above another structure of this formula, one from the Materials Project in space group Cmcm.", "Another structure of this formula, a measured one (COD 1532210) in space group Fddd, lies 15 meV per atom below the crystal."]}, "run_times": {"this_property": ["Drawing of randomly displaced supercells: 1 s on 4 vCPUs (AMD EPYC).", "r²SCAN single point, 100 runs: from 9 s (27 atoms, 54 k-points) to 48 s (45 atoms, 96 k-points) on 16 vCPUs (AMD EPYC), summing to 32 min.", "r²SCAN single point, 4 runs (27 atoms, 3×3×3 k-mesh): 16 to 21 s each on 4 vCPUs (AMD EPYC), summing to 71 s.", "phono3py and FourPhonon, phonon Boltzmann transport with three-phonon scattering and randomly sampled four-phonon processes, after a fit of force constants to given forces (9 atoms, 1,089 three-phonon q-points): 3.2 min on 16 vCPUs (AMD EPYC).", "Together these used 9.4 vCPU-hours."]}}